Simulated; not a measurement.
{"formula": "Ba2Pd3As3", "space_group": "Immm", "property": "relaxed structure and formation energy", "method": {"name": "r²SCAN", "program": "dft", "known_error": "On compounds other than oxides and halides in our tests, it missed measured formation enthalpies by 0.06 eV per atom and volumes by 1.6% on average. Its competing phases and elements may have used any of our builds. Put on one zero, their energies agreed within 0.13 meV per atom in nine of ten, but about one magnetic run in fifty ended in another state."}, "notes": ["A learned potential took the relaxation's first steps, and DFT finished it. No distortion of lower symmetry was looked for, except any that an order of spins or orbitals brings, so the crystal may be unstable against one.", "The hull is built from a list of measured and predicted phases of these elements, in the same method. Most of those were relaxed by a learned potential and then loosely by DFT, which in a few left the potential's cell as it was.", "In our tests the cohesive energies of 22 transition metals missed by 0.4 eV per atom on average, and a compound carries its elements' errors in proportion.", "The states at the Fermi level are averaged over about 0.1 eV.", "A label such as Ba1 counts that element's sites, in the structure's order.", "The formation energy is relative to bcc Ba, fcc Pd (ferromagnetic in r²SCAN, unlike the real metal; the moments lower that metal by about 10 meV per Pd atom) and black As (not its usual form).", "Our list of phases has no other structure of this formula, so none was compared."], "structure": {"cell": {"a": 4.465, "b": 4.518, "c": 36.175}, "sites": [["Ba", "4i", 0, 0, 0.1765], ["Ba", "4j", 0.5, 0, 0.0716], ["Pd", "2a", 0, 0, 0], ["Pd", "2c", 0.5, 0.5, 0], ["Pd", "4j", 0.5, 0, 0.2504], ["Pd", "4j", 0.5, 0, 0.391], ["As", "4i", 0, 0, 0.2849], ["As", "4i", 0, 0, 0.3579], ["As", "4j", 0.5, 0, 0.4615]], "relaxed_in": "r²SCAN", "before_relaxation": {"source": "a calculated one, made by putting other elements into a structure from the Materials Project or the Crystallography Open Database and relaxing it with the learned potential PET-OMat", "space_group": "Immm", "cell": {"a": 4.476, "b": 4.533, "c": 36.698}, "sites": [["Ba", "4i", 0, 0, 0.1768], ["Ba", "4j", 0.5, 0, 0.0722], ["Pd", "2a", 0, 0, 0], ["Pd", "2c", 0.5, 0.5, 0], ["Pd", "4j", 0.5, 0, 0.2505], ["Pd", "4j", 0.5, 0, 0.3917], ["As", "4i", 0, 0, 0.2845], ["As", "4i", 0, 0, 0.3571], ["As", "4j", 0.5, 0, 0.4613]]}}, "values": {"formation_energy_eV_per_atom": -0.938, "energy_above_hull_meV_per_atom": 0, "cohesive_energy_eV_per_atom": 4.06, "band_gap_eV": 0.0, "states_at_fermi_level_per_eV_per_atom": 0.33, "unenhanced_sommerfeld_coefficient_mJ_per_K2_per_mol_of_atoms": 0.78, "density_g_per_cm3": 7.45, "volume_Å3_per_atom": 22.81, "magnetic_order": "none", "dimensions_of_bonding": 3, "is_polar": false, "nearest_neighbours_Å": {"Pd–As": 2.53, "Ba–Pd": 3.33, "Ba–As": 3.39}, "neighbours": {"Ba1": "6 Pd (2 at 3.33 and 4 at 3.48 Å) and 8 As (4 at 3.41 and 4 at 3.47 Å) [1 more As at 3.92 Å]", "Ba2": "6 As (4 at 3.39 and 2 at 3.41 Å) and 8 Pd (2 at 3.42, 2 at 3.44 and 4 at 3.45 Å) [BaAs₆ trigonal prism]", "Pd1": "4 As at 2.65 Å, 4 Pd at 3.18 Å and 4 Ba at 3.42 Å", "Pd2": "4 As at 2.63 Å and 4 Pd at 3.18 Å", "Pd3": "4 As (2 at 2.56 and 2 at 2.60 Å), 4 Pd at 3.18 Å and 4 Ba at 3.48 Å [PdAs₄ tetrahedron, angles 104 to 122°]", "Pd4": "3 As (2 at 2.53 and 1 at 2.55 Å) and 2 Ba at 3.33 Å [PdAs₃ trigonal plane]", "As1": "4 Pd (2 at 2.56 and 2 at 2.60 Å), 1 As at 2.64 Å and 4 Ba at 3.47 Å", "As2": "2 Pd at 2.53 Å, 1 As at 2.64 Å and 6 Ba at 3.41 Å", "As3": "5 Pd (1 at 2.55, 2 at 2.63 and 2 at 2.65 Å), 1 As at 2.79 Å and 4 Ba at 3.39 Å"}, "lowest_mixture_of_other_formulas": [{"formula": "Ba3Pd4As4", "space_group": "Pmmm", "share_of_atoms": 0.688, "formation_energy_eV_per_atom": -0.976, "structure_is_by_analogy": true}, {"formula": "BaPd2As2", "space_group": "I4/mmm", "share_of_atoms": 0.312, "formation_energy_eV_per_atom": -0.852, "structure_is_from": "the Materials Project"}], "energy_above_that_mixture_meV_per_atom": 0}, "notes_on_the_results": {"notes": ["Through its 8 As, Ba1 shares faces with 4 Ba, edges with 6 Ba and 6 Pd, and corners with 4 Ba and 12 Pd. Through its 6 As, Ba2 shares faces with 2 Ba, edges with 4 Ba and 8 Pd, and corners with 8 Ba (Ba–As–Ba 135 to 139°) and 8 Pd. Through their 4 As, Pd1 and Pd2 each share edges with 4 Ba and 6 Pd, and corners with 8 Ba and 4 Pd (Pd–As–Pd 122°). Through its 4 As, Pd3 shares edges with 4 Ba and 4 Pd, and corners with 8 Ba and 4 Pd (Pd–As–Pd 121 to 122°). Through its 3 As, Pd4 shares edges with 6 Ba, and corners with 4 Ba and 6 Pd (Pd–As–Pd 122 to 123°).", "No lower state came from starting with parallel or opposed spins."]}, "run_times": {"relaxation_and_ground_state": ["The learned potential PET-MAD, first guess at the structure, which DFT may not use (16 atoms): 13 s on 4 vCPUs (Intel Xeon).", "r²SCAN single point, 3 runs (16 atoms): from 18 s (120 k-points, light settings) to 20 s (128 k-points, light settings) on 4 vCPUs (AMD EPYC), summing to 57 s.", "r²SCAN single point, 11 runs: from 11 s (16 atoms, 240 k-points, light settings) to 65 s (32 atoms, 120 k-points, spin-polarised, light settings) on 16 vCPUs, summing to 5.0 min.", "r²SCAN relaxation (16 atoms, 144 k-points, 5 steps): 22 s on 16 vCPUs (AMD EPYC).", "r²SCAN single point with band energies (16 atoms, 144 k-points, bands at 139 k-points): 27 s on 16 vCPUs (AMD EPYC).", "Together these used 98 vCPU-minutes."]}}